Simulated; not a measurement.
{"formula": "Zr2Sb", "space_group": "Pnma", "property": "optical response and colour of a metal", "method": {"name": "r²SCAN", "program": "dft", "known_error": "In our tests on 21 metals, its reflectance near 633 nm missed the measured one by 4 percentage points in the median, but by 19 to 28 in copper, TiN and AuAl₂, and in an earlier test by 38 in VN."}, "notes": ["The spectrum is that of independent particles, without local fields or spin–orbit coupling. The free electrons' damping isn't calculated, but taken as 0.1 eV. The transitions between bands are smeared by 0.1 eV, and their lifetimes, which would smooth peaks and dips, are left out.", "A reflectance is a flat surface's at normal incidence, and the colour is that of its mirror reflection in daylight. They and ε are means over polarisations. The film is free-standing and has that mean ε, and the sunlight is AM1.5G. The sphere is far smaller than the wavelength, and a value for a range is a mean over photon energy.", "The lowest plasmon is taken as the first energy at which ε₁ rises through zero with an ε₂ under 2, or under 5 if that zero is sharp. The strongest peak of energy loss can lie far higher. Over 8 eV ε₁ often grazes zero, so the plasmon can be many eV wide, and another zero could have counted. Its energy hasn't been tested against measurement."], "caution": "The crystal's structure or ground state is in some doubt; see the notes after the results.", "values": {"unscreened_plasma_energy_of_free_electrons_eV": 2.59, "least_unscreened_plasma_energy_over_polarisations_eV": 2.28, "polarisation_of_plasmon_and_onset": "along b", "lowest_plasmon_eV": 17.04, "interband_onset_eV": null, "reflectance_percent": {"450 nm": 45, "550 nm": 47, "633 nm": 50, "650 nm": 50}, "permittivity_at_633_nm": {"ε1": 2.2, "ε2": 18}, "interband_ε2": {"0.5 eV": 55, "0.75 eV": 44, "1 eV": 31, "1.25 eV": 27, "1.5 eV": 23, "2 eV": 17, "3 eV": 14, "5 eV": 8.9}, "colour_CIELAB": {"L*": 75, "a*": 0, "b*": 2, "C*": 2}, "sunlight_absorbed_by_an_opaque_piece_percent": 47, "daylight_through_a_10_nm_film_percent": 27, "width_of_hyperbolic_range_eV": 0.0, "absorption_of_a_small_sphere_in_water_um2_per_um3": {"400 to 700 nm": 15, "700 to 1350 nm": 5.5}, "mean_interband_ε2_from_800_to_2500_nm": 35}, "structure": {"cell": {"a": 7.466, "b": 3.921, "c": 9.325}, "sites": [["Zr", "4c", 0.0565, 0.25, 0.1711], ["Zr", "4c", 0.1319, 0.25, 0.5641], ["Sb", "4c", 0.2393, 0.25, 0.8637]], "relaxed_in": "r²SCAN", "starting_structure": "a calculated one from the Alexandria database"}, "ground_state": {"method": "r²SCAN", "program": "dft", "energy_above_hull_meV_per_atom": 6, "magnetic_order": "none"}, "notes_on_the_results": {"notes": ["The free electrons' plasma energy is 2.59 eV (2.3 along a, 3.0 along b and 2.4 along c). The plasmon is given for light polarised along b, where the crystal conducts best. That polarisation's ε₁ first rises through zero at 0.73 eV, but with an ε₂ of 38 that is too damped to count as a plasmon. The lowest zero that is sharp, or has little loss, is the plasmon at 17.04 eV.", "For light polarised along b, the ε₂ of the transitions between bands is already over 1 at 0.3 eV, the lowest energy that is looked at, so no onset is given. A clear window, in which it stays under 1 just above the plasmon, is looked for only where the plasmon lies under 5 eV.", "The absorption of a small sphere of it in water has no strong, clear peak between 0.5 and 5 eV, but rises to 48 μm² per μm³ by 5 eV. The sphere's plasmon needs ε₁ near −3.5 and a small ε₂.", "From 0.3 eV, the lowest energy that is looked at, to 1.18 eV, ε₁ is negative for one polarisation and positive for another, and that is the widest of several such stretches. But to count as hyperbolic it has to be larger in size than ε₂ in both, and no such range is 0.05 eV wide. Within that stretch it comes nearest at 0.40 eV, where ε is 16 + 82i along a, −12 + 61i along b and −4.2 + 59i along c.", "The remaining notes are on the crystal's structure and ground state.", "The crystal lies 6 meV per atom above another structure of this formula, one from the Materials Project in space group I4/mmm."]}, "run_times": {"this_property": ["r²SCAN single point with independent-particle optics (12 atoms, 240 k-points, 120-point k-mesh for the optics, 197 bands, k·p interpolation between the k-points): 2.8 min on 4 vCPUs (Intel Xeon)."]}}